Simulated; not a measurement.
{"formula": "Ca3N", "space_group": "P6_3/mcm", "property": "optical response and colour of a metal", "method": {"name": "r²SCAN+rVV10", "program": "dft", "known_error": "In our tests on 21 metals, its reflectance near 633 nm missed the measured one by 4 percentage points in the median, but by 19 to 28 in copper, TiN and AuAl₂, and in an earlier test by 38 in VN."}, "notes": ["The spectrum is that of independent particles, without local fields or spin–orbit coupling. The free electrons' damping isn't calculated, but taken as 0.1 eV. The transitions between bands are smeared by 0.1 eV, and their lifetimes, which would smooth peaks and dips, are left out.", "A reflectance is a flat surface's at normal incidence, and the colour is that of its mirror reflection in daylight. They and ε are means over polarisations. The film is free-standing and has that mean ε, and the sunlight is AM1.5G. The sphere is far smaller than the wavelength, and a value for a range is a mean over photon energy. The dip is the lowest clear local minimum from 390 to 750 nm, and its place is only rough.", "Local fields would change ε most for light polarised perpendicular to its chains.", "The lowest plasmon is taken as the first energy at which ε₁ rises through zero with an ε₂ under 2, or under 5 if that zero is sharp. The strongest peak of energy loss can lie far higher."], "structure": {"cell": {"a": 6.559, "c": 6.254}, "sites": [["Ca", "6g", 0.2772, 0, 0.25], ["N", "2b", 0, 0, 0]], "relaxed_in": "r²SCAN+rVV10", "starting_structure": "a calculated one, made by putting other elements into a structure from the Materials Project or the Crystallography Open Database and relaxing it with the learned potential PET-OMat"}, "values": {"unscreened_plasma_energy_of_free_electrons_eV": 3.34, "least_unscreened_plasma_energy_over_polarisations_eV": 2.79, "polarisation_of_plasmon_and_onset": "along c", "lowest_plasmon_eV": 2.12, "interband_onset_eV": null, "width_of_clear_window_above_plasmon_eV": 0.11, "reflectance_percent": {"450 nm": 16, "550 nm": 20, "633 nm": 65, "650 nm": 65}, "permittivity_at_633_nm": {"ε1": -3.3, "ε2": 1.8}, "dip_in_reflectance": {"wavelength_nm": 500, "reflectance_percent": 14}, "interband_ε2": {"0.5 eV": 11, "0.75 eV": 15, "1 eV": 22, "1.25 eV": 6.6, "1.5 eV": 3.0, "2 eV": 1.3, "3 eV": 2.6, "5 eV": 2.6}, "plasmonic_quality_−ε1/ε2_at_633_nm": 1.8, "colour_CIELAB": {"L*": 61, "a*": 35, "b*": 24, "C*": 42}, "sunlight_absorbed_by_an_opaque_piece_percent": 46, "daylight_through_a_10_nm_film_percent": 83, "width_of_hyperbolic_range_eV": 0.0, "absorption_of_a_small_sphere_in_water_um2_per_um3": {"400 to 700 nm": 37, "700 to 1350 nm": 25}, "mean_interband_ε2_from_800_to_2500_nm": 12}, "ground_state": {"method": "r²SCAN+rVV10", "program": "dft", "energy_above_hull_meV_per_atom": 28, "magnetic_order": "none"}, "notes_on_the_results": {"notes": ["The free electrons' plasma energy is 3.34 eV (2.8 across c and 4.2 along c). The plasmon is given for light polarised along c, where the crystal conducts best. With the transitions between bands, the lowest plasmon lies at 2.12 eV, where that polarisation's ε₁ rises through zero and ε₂, with the free electrons' part, is 0.84. By axis, the lowest plasmons are: 2.35 eV (a zero at 0.62 eV is too damped) across c and 2.12 eV along c.", "Up to 8 eV, the mean ε₂ of the transitions between bands has local peaks of 29 at 0.9 eV, 3.6 at 3.4 eV and 3.2 at 6.2 eV. For light polarised along c, the ε₂ of the transitions between bands is already over 1 at 0.3 eV, the lowest energy that is looked at, so no onset is given. But it falls under 1 higher up. Counting only energies below 5 eV, it stays there longest from 1.04 eV, and that stretch ends at 2.23 eV. It stays under 1 from the plasmon up to 2.23 eV, which is a clear window of 0.11 eV.", "At 633 nm, by axis, ε is −4.3 + 2.3i across c and −1.2 + 0.79i along c. Depending on the polarisation, it reflects 69% across c and 56% along c, a contrast of 13 points.", "Between 0.5 and 5 eV, a small sphere of it in water absorbs with its most prominent peak at 2.02 eV, where its cross-section for each volume is 93 μm² per μm³ and ε is −3.2 + 1.6i for the polarisation that absorbs most. The sphere's plasmon needs ε₁ near −3.5 and a small ε₂.", "From 0.63 eV to 0.89 eV, ε₁ is negative for one polarisation and positive for another, and that is the widest of several such stretches. But to count as hyperbolic it has to be larger in size than ε₂ in both, and no such range is 0.05 eV wide. Within that stretch it comes nearest at 0.72 eV, where ε is 12 + 19i across c and −37 + 7.7i along c."]}, "run_times": {"this_property": ["r²SCAN+rVV10 single point with independent-particle optics (8 atoms, 7×7×7 k-mesh, 131 bands, k·p interpolation between the k-points): 59 s on 4 vCPUs (AMD EPYC)."]}}